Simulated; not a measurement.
{"property": "adsorption energy", "adsorbate": "SiH4", "adsorbate_name": "silane", "adsorbate_formula": "H4Si", "surface": "bare TiC(100)", "series": ["Adsorption of the hydrides of Si, P, S and Cl on bare TiC(100), changing the element", "Adsorption of the chlorosilanes on bare TiC(100), changing the number of Cl", "Adsorption of SiH4 on the bare (100) faces of cubic nitrides and carbides, changing the compound"], "definition": "The energy of the slab with one adsorbate, less those of the relaxed clean slab and the free adsorbate, so that a negative one means binding. It has no zero-point, thermal or spin–orbit term.", "method": "Plane-wave PAW DFT, with a dipole correction and Gaussian smearing of 0.2 eV, extrapolated to none. r²SCAN+rVV10 relaxed the slabs at a cutoff of 570 eV with a shifted 2×2 mesh, and their energies are single points with a Γ-centred 3×3 mesh. rev-vdW-DF2, vdW-DF2 and RPBE each relaxed the lowest structure and its references again, with no search of its own (so a looser form may be lower in it) and with the slab scaled to its own lattice, at 510 eV (570 for vdW-DF2). The free adsorbate is in a box, at Γ with 0.01 eV of smearing. The DFT code's cutoffs are the middle of a smooth edge, and its single points have its search for lower electronic states. The slab's runs have no spin.", "slab": "The slab was cut from the bulk crystal, with 4 atomic layers. The lowest 2 are held at the bulk's places. Its cell has 52 Ti and 52 C, and one adsorbate on one side, which is 0.82 per nm².", "search": "The learned potential PET-MAD with D3 and another learned potential proposed poses from 208 starts and 48 further moves. DFT took a few steps in 10 trials, and went on to relax 3. The search was for the whole molecule, and didn't look for its reactions, whose products may lie much lower. Starts were put in contact, so a barrier may lie between the gas and a structure here.", "known_errors": "Against 5 measured energies of small molecules on RuO₂, IrO₂ and TiN, r²SCAN+rVV10 failed our check. It missed them by 0.47 eV on average (41% of their mean), mostly binding too strongly. The other methods' errors in the energies were 31% in rev-vdW-DF2, 17% in vdW-DF2 and 36% in RPBE. None of those adsorbates had Si. Against the RPA on its own structures, on Cu, Ru, Mo and TiN, r²SCAN+rVV10 bound molecules more strongly by 0.42 eV on average (44%, in 38 cases), and atoms and radicals by 0.45 eV (12%, in 17). rev-vdW-DF2 did so by 21% and 13%. In 70 random cases, two searches that were at least as thorough as this one differed by over 0.05 eV in five (by up to 1.2 eV, or about 50%), and in a sixth only one of them found a minimum with the molecule whole. So a lower structure is missed in a few per cent or more. In 25 cases, 1.3 to 2 times the area moved the energy by 0.02 eV on average (1%), and 0.19 at most. On ten metallic faces two more held layers moved CO's and O's energies by 0.06 eV on average (2%), and by 0.13 at most.", "adsorption_energy_eV": {"r²SCAN+rVV10": -0.84, "rev-vdW-DF2": -0.66, "vdW-DF2": -0.04, "RPBE": 0.07}, "agreement": "The functionals disagree on the sign, which is negative only in r²SCAN+rVV10, rev-vdW-DF2 and vdW-DF2. They span 0.91 eV, or 108% of r²SCAN+rVV10's value.", "lower_product_from_another_start": {"about": "So in r²SCAN+rVV10 the whole adsorbate is at best metastable. The barrier to this wasn't calculated and may be high, and other products may lie lower.", "binding": "It is split into SiH3 (bonded to the surface's C and Ti) and H (bonded to the surface's C). Within the adsorbate 1 Si–H bond opened.", "energy_from_the_same_zero_eV": {"r²SCAN+rVV10": -2.08, "rev-vdW-DF2": -1.81, "vdW-DF2": -1.13, "RPBE": -1.15}}, "in_r²SCAN+rVV10": {"geometry": {"about": "A bond here is a distance within 0.4 Å of the sum of two covalent radii, or 0.3 Å with H.", "binding": "Its Si is bonded to 1 C of the surface; 2 of its H are each bonded to 1 Ti of the surface.", "bonds_to_the_surface": {"adsorbate Si (which had bonds to 4 H) to surface C (which had bonds to 5 Ti)": {"ang": [1.85], "bond_index_ICOBI": [0.82]}, "adsorbate H (which had bonds to 1 Si) to surface Ti (which had 5 C among its neighbours)": {"ang": [1.92, 1.92], "bond_index_ICOBI": [0.26, 0.26]}}, "height_of_its_lowest_Si_over_the_outermost_C_and_Ti_ang": 1.86, "its_most_changed_bonds_free_and_adsorbed_ang": {"Si–H": [[1.481, 1.678], [1.481, 1.677], [1.481, 1.526], [1.481, 1.493]]}, "largest_move_in_the_slab_but_for_H_ang": {"Ti": 0.1}, "shortest_distance_to_its_periodic_images_ang": 7.75}, "parts_of_the_energy_eV": {"straining_the_slab": 0.22, "straining_the_adsorbate": 2.84, "joining_the_two_in_those_shapes": -3.9}, "rVV10's_term_within_the_whole_eV": -0.26, "bader_charges_e": {"net_on_the_adsorbate's_atoms": 0.09, "at_its_closest_bonds_before_and_after": {"adsorbate Si (which had bonds to 4 H)": [2.77, 2.78], "surface C (which had bonds to 5 Ti)": [-1.74, -2.16], "adsorbate H (which had bonds to 1 Si)": [-0.69, -0.67], "surface Ti (which had 5 C among its neighbours)": [1.78, 1.81]}}, "dipole_of_the_free_adsorbate_debye": 0.0, "work_function_clean_and_covered_eV": [4.51, 4.75], "d_band_centre_of_the_clean_site_from_the_fermi_level_eV": {"Ti": 1.78}, "vibrations": {"about": "Harmonic and unscaled. The slab is fixed but for atoms bonded to the adsorbate (unless 6.5 or more times as heavy as their partner), so some modes are partly the slab's. The zero-point change is with all of it fixed. The adsorbed list has only modes with over 12% of their kinetic energy on the adsorbate, so it may lack the Si–C stretching against the surface, in which mostly the slab's lighter atom moves. Modes against the surface are rough, and those under 100 cm⁻¹ aren't listed.", "free_per_cm": [2243, 2243, 2242, 2233, 977, 977, 908, 907, 907], "adsorbed_per_cm": [2133, 1964, 1421, 1364, 1299, 1274, 1010, 883, 809, 696, 655, 576, 551, 531, 432, 277, 223, 128], "change_of_zero_point_energy_on_adsorption_eV": 0.05}, "other_relaxed_structures": [{"binding": "2 of its H are each bonded to 1 Ti of the surface; its Si is bonded to 2 Ti of the surface.", "closest_bonds": ["adsorbate H (which had bonds to 1 Si) to surface Ti (which had 5 C among its neighbours), 1.93 Å", "adsorbate H (which had bonds to 1 Si) to surface Ti (which had 5 C among its neighbours), 1.93 Å"], "energy_from_the_same_zero_eV": -0.51}], "structure": {"about": "In Å, from the slab's nearest atom, with z along the outward normal.", "cell_ang": [[11.016, 0.0, 0.0], [0.0, 11.016, 0.0], [0.0, 0.0, 24.0]], "adsorbate": ["Si -0.17 -0.03 1.84", "H -1.62 -0.32 2.20", "H -0.48 1.62 1.87", "H 0.18 -1.67 1.87", "H 0.92 0.18 2.85"], "nearest_atoms_of_the_slab": ["C 0.00 0.00 0.00", "Ti 0.41 -2.15 0.02", "Ti -0.45 2.14 0.02", "Ti -2.20 -0.44 -0.06", "C -1.74 -2.56 0.02", "C -2.59 1.70 0.02", "C 2.54 -1.70 0.03", "C 1.69 2.55 0.03", "Ti 2.15 0.43 -0.09", "C -0.87 4.24 0.03", "C 0.83 -4.25 0.03", "C -4.27 -0.85 0.03", "Ti -1.30 -4.67 -0.07", "Ti -2.99 3.81 -0.08"]}}, "as_the_other_functionals_relaxed_it": {"rev-vdW-DF2": {"lattice_longer_by_percent": 0.0, "bond_from_its_Si_to_C_ang": 1.86}, "vdW-DF2": {"lattice_longer_by_percent": 2.0, "bond_from_its_Si_to_C_ang": 1.88}, "RPBE": {"lattice_longer_by_percent": 0.9, "bond_from_its_Si_to_C_ang": 1.88}}, "orbital_levels_from_the_vacuum_eV": {"about": "An empty level within 1.2 eV of the vacuum is left out.", "r²SCAN+rVV10": {"free_adsorbate": {"highest_filled": -8.83}}}, "runs_below": "They are those on the slab with its adsorbate, and any that ran out of memory. The references' had like inputs, and are left out with their warnings. The first steps were stopped after six on purpose, which the DFT code can call a failure.", "run_times": ["relaxations with a learned potential, and not DFT (109 atoms): 10 s on one shared H100.", "search for poses with the learned potential PET-MAD-S 1.6.0 and D3 (109 atoms): 839 s on 16 vCPUs (AMD EPYC).", "r²SCAN+rVV10 first steps from several poses in the DFT code, 3 runs (109 atoms): 470 to 919 s each on 8 vCPUs (AMD EPYC).", "r²SCAN+rVV10 relaxation, 2 runs (109 atoms): 163 to 209 s each on 8 vCPUs (AMD EPYC, Intel Xeon).", "r²SCAN+rVV10 forces at displaced structures, for vibrations, in the DFT code (109 atoms): 2,772 s on 8 vCPUs (AMD EPYC).", "run in the DFT code that needed more memory, 2 runs: 390 to 411 s each on 8 vCPUs (AMD EPYC).", "r²SCAN+rVV10 single point (109 atoms): 400 s on 16 vCPUs (AMD EPYC).", "r²SCAN+rVV10 single point, 2 runs (109 atoms): 283 to 525 s each on 8 vCPUs (AMD EPYC, Intel Xeon).", "rev-vdW-DF2 relaxation, 2 runs (109 atoms): 129 to 136 s each on 8 vCPUs (AMD EPYC, Intel Xeon).", "rev-vdW-DF2 single point, 2 runs (109 atoms): 137 to 145 s each on 8 vCPUs (AMD EPYC).", "vdW-DF2 relaxation, 2 runs (109 atoms): 187 to 409 s each on 8 vCPUs (AMD EPYC).", "vdW-DF2 single point, 2 runs (109 atoms): 138 to 157 s each on 8 vCPUs (AMD EPYC).", "RPBE relaxation, 2 runs (109 atoms): 124 s each on 8 vCPUs (AMD EPYC).", "RPBE single point, 2 runs (109 atoms): 109 to 136 s each on 8 vCPUs (AMD EPYC, Intel Xeon)."]}